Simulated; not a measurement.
{"formula": "Sr2LaGaSe5", "space_group": "Cmc2_1", "property": "orbital make-up of the electronic states", "method": {"name": "r²SCAN+rVV10, with Löwdin's projections of the states", "program": "our DFT code", "known_error": "In our tests on 61 crystals, our DFT code and VASP agreed within 0.05 eV on a centre and 1 point on a share nine times in ten, but another choice of orbitals often changes a share by 10 to 60% of itself, and typically moves a centre by 0.1 eV, or by 0.3 for an early metal's d and 0.7 for a metal's p."}, "notes": ["Our DFT code projects the states on free atoms' orbitals, made orthogonal by Löwdin's method, and our own script averages over energy, so counts and shares are approximate.", "A shell's centre is the mean energy of the middle 80% of its filled states, over all its element's atoms, and its marks are the means around their 10% and 90% points. Its count includes its share of the bonds, so a formally empty shell has one too.", "Energies are from the valence-band top, and states are counted down to −12 eV, or −17 for La 5d, Ga 4s, Ga 4p and Se 4p. A shell may have gaps between its marks, so its centre is a mean and needn't be a level. Weight in a distant band can pull a mark far out, and the centre too.", "The shares of the highest filled and the lowest empty state are means over any states that are degenerate with them. Those within 0.3 eV can differ, since a flatter band nearby can outweigh that state.", "The rest of the states lies in shells that aren't named, such as most elements' outer s, or in no orbital, as between the atoms. Most metals' empty p shells aren't projected on, so their neighbours' counts and shares take in part of that weight.", "The empty d shell of Sr is projected on for the shares, and not for the counts.", "The d shells of Sr and La are wide enough to take in part of the neighbours' states, so their weight in the filled states can be too high.", "The f shell of La is empty in the free atom, so its count is mixed in from other states, and its weight in the filled states depends much on the projection.", "These states are calculated without spin–orbit coupling, which would split Se 4p.", "The remaining notes are on the crystal's structure and ground state.", "The gap in r²SCAN+rVV10 is typically 20 to 30% too narrow, by our tests."], "structure": {"cell": {"a": 4.161, "b": 18.931, "c": 12.775}, "sites": [["Sr", "4a", 0, 0.1142, 0], ["Sr", "4a", 0, 0.1192, 0.3522], ["La", "4a", 0, 0.205, 0.6553], ["Ga", "4a", 0, 0.4447, 0.2569], ["Se", "4a", 0, 0.0381, 0.6506], ["Se", "4a", 0, 0.2962, 0.9948], ["Se", "4a", 0, 0.3224, 0.3229], ["Se", "4a", 0, 0.3576, 0.6741], ["Se", "4a", 0, 0.4963, 0.9186]], "relaxed_in": "r²SCAN+rVV10", "starting_structure": "a calculated one from the Alexandria database"}, "values": {"filled_shells": {"La 5d": {"electrons_per_atom": 1.8, "centre_eV": null, "lower_mark_eV": null, "upper_mark_eV": -0.8}, "La 4f": {"electrons_per_atom": 0.2, "centre_eV": -0.94, "lower_mark_eV": -3.4, "upper_mark_eV": -0.3}, "Ga 4s": {"electrons_per_atom": 1.0, "centre_eV": -6.83, "lower_mark_eV": -12.7, "upper_mark_eV": -4.5}, "Ga 4p": {"electrons_per_atom": 1.8, "centre_eV": null, "lower_mark_eV": null, "upper_mark_eV": -1.7}, "Se 4p": {"electrons_per_atom": 4.9, "centre_eV": -1.59, "lower_mark_eV": -3.5, "upper_mark_eV": -0.5}}, "shares_within_0.3_eV_of_the_valence_band_top_percent": {"Se 4p": 90, "La 4f": 3, "Sr 4d": 2, "La 5d": 2, "Ga 4p": 1, "the rest": 2}, "shares_within_0.3_eV_of_the_conduction_band_bottom_percent": {"Ga 4s": 34, "Se 4p": 26, "Ga 4p": 18, "Sr 4d": 4, "La 5d": 3, "La 4f": 1, "the rest": 14}, "shares_of_the_highest_filled_state_percent": {"Se 4p": 91, "La 4f": 5, "Sr 4d": 1, "La 5d": 1, "the rest": 2}, "shares_of_the_lowest_empty_state_percent": {"Ga 4s": 35, "Se 4p": 22, "Ga 4p": 16, "Sr 4d": 5, "La 5d": 3, "La 4f": 1, "the rest": 17}}, "ground_state": {"method": "r²SCAN+rVV10", "program": "our DFT code", "energy_above_hull_meV_per_atom": 48, "magnetic_order": "none"}, "notes_on_the_results": {"notes": ["Part of La 5d lies far down, among the s bands, which pull its lower mark down to −11.1 eV, and can pull its centre too, which comes out at −2.74 eV, so neither is given as a value.", "Part of Ga 4p lies far down, among the s bands, which pull its lower mark down to −12.5 eV, and can pull its centre too, which comes out at −5.32 eV, so neither is given as a value."]}, "run_times": {"this_property": ["Our DFT code, r²SCAN+rVV10 single point with density of states, 2 runs (18 atoms, 108 k-points, 980-point k-mesh for the density of states): 2.9 to 3.2 min each on 16 vCPUs (AMD EPYC).", "Of these, the runs added for the analysis of the shells (methods run: r²SCAN+rVV10) used 51 vCPU-minutes.", "Of these, the runs added for the analysis of the band edges (methods run: r²SCAN+rVV10) used 46 vCPU-minutes.", "A calculation may also rest on runs that weren't added for it."]}}